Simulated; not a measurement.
{"formula": "La4Co3Ga16", "space_group": "P4/mmm", "property": "electric field gradients and quadrupole couplings", "method": {"name": "r²SCAN", "program": "dft", "known_error": "In our tests on 74 crystals, 83 quadrupole couplings of various elements lay typically 10% from the measured ones, and within 25% four times in five, though small ones can be far off."}, "notes": ["The gradients are for atoms at rest. Vzz is the tensor's principal value of largest size. A coupling is the size of eQVzz/h, for the isotope's tabulated quadrupole moment Q (Stone, IAEA, INDC(NDS)-0833, 2021). A site's number counts its element's sites in the structure's order.", "The remaining notes are on the crystal's structure and ground state.", "r²SCAN puts the magnetic metals Cr, Fe and Co too low in energy beside many of their compounds, so one that has been made can seem unstable, most of all where that element is among its competing phases."], "caution": "Some of these results are doubtful; see the notes after them.", "values": {"sites": {"La": {"Vzz_1e21_V_per_m2": -3.71, "asymmetry": 0.63, "isotope": "139La", "quadrupole_coupling_size_MHz": 18.5, "highest_NQR_line_MHz": 3.8}, "Co1": {"Vzz_1e21_V_per_m2": -1.08, "asymmetry": 0.0, "isotope": "59Co", "quadrupole_coupling_size_MHz": 11.0, "highest_NQR_line_MHz": 2.35}, "Co2": {"Vzz_1e21_V_per_m2": -2.16, "asymmetry": 0.4, "isotope": "59Co", "quadrupole_coupling_size_MHz": 21.9, "highest_NQR_line_MHz": 4.62}, "Ga1": {"Vzz_1e21_V_per_m2": -1.3, "asymmetry": 0.0, "Vzz_axis": "along c (towards a neighbouring Co)", "isotope": "69Ga", "quadrupole_coupling_size_MHz": 5.38, "highest_NQR_line_MHz": 2.69}, "Ga2": {"Vzz_1e21_V_per_m2": 6.22, "asymmetry": 0.0, "Vzz_axis": "along c", "isotope": "69Ga", "quadrupole_coupling_size_MHz": 25.7, "highest_NQR_line_MHz": 12.9}, "Ga3": {"Vzz_1e21_V_per_m2": 2.65, "asymmetry": 0.12, "Vzz_axis": "along c", "isotope": "69Ga", "quadrupole_coupling_size_MHz": 11.0, "highest_NQR_line_MHz": 5.49}, "Ga4": {"Vzz_1e21_V_per_m2": 13.7, "asymmetry": 0.25, "Vzz_axis": "at 84° to its shortest bond (to Ga)", "isotope": "69Ga", "quadrupole_coupling_size_MHz": 56.8, "highest_NQR_line_MHz": 28.7}}}, "structure": {"cell": {"a": 6.151, "c": 11.429}, "sites": [["La", "4i", 0, 0.5, 0.1979], ["Co", "1a", 0, 0, 0], ["Co", "2e", 0, 0.5, 0.5], ["Ga", "2g", 0, 0, 0.2228], ["Ga", "2h", 0.5, 0.5, 0.1837], ["Ga", "4j", 0.2815, 0.2815, 0], ["Ga", "8r", 0.247, 0.247, 0.3902]], "relaxed_in": "r²SCAN", "starting_structure": "a calculated one from the Alexandria database"}, "ground_state": {"method": "r²SCAN", "program": "dft", "energy_above_hull_meV_per_atom": 68, "magnetic_order": "none"}, "notes_on_the_results": {"notes": ["By Löwdin's projections, Ga2's p orbital along the axis of Vzz holds 0.59 electrons, and the two across it 0.70 each on average; Ga3's p orbital along the axis of Vzz holds 0.65 electrons, and the two across it 0.70 each on average; Ga4's p orbital along the axis of Vzz holds 0.49 electrons, and the two across it 0.76 each on average. These counts move charge from anions to cations, so they compare only between sites with like neighbours, and to about 0.03 electron. In our tests such counts followed large changes of a gradient, but not always those of about 10%.", "At La, Co1 and Co2, a coarser mesh of k-points may change the gradient by up to a quarter, or by 0.04 × 10²¹ V/m² where it is small."]}, "run_times": {"this_property": ["r²SCAN single point with electric field gradients, 2 runs (23 atoms): 18 s (432 k-points) and 22 s (192 k-points) on 16 vCPUs.", "r²SCAN single point (23 atoms, 192 k-points): 37 s on 16 vCPUs (Intel Xeon).", "Together these used 21 vCPU-minutes."]}}